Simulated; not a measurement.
{"material": "amorphous SiO₂/largely crystalline HfO₂ with an oxide layer of 50% Nb and 50% Ta", "family": "dipole layers between amorphous silica and largely crystalline hafnia", "design": {"dopant": "Nb", "codopant": "Ta", "share": 50}, "added_cations_1e14_per_cm2": {"Nb": 3.63, "Ta": 3.63}, "method": "Learned potentials made this structure. NEP89 quenched the two films, and PET-MAD relaxed them, and then, with every mass set to 25 u, melted the middle of the stack at 5000 K, held it at 3200 K for 4.5 ps, cooled it to 1400 K in 9 ps and then to 100 K, and relaxed it. r²SCAN at 500 eV (PAW, Γ point, dipole correction) then relaxed it for up to 12 steps, towards 0.12 eV/Å. Atoms tagged 0 stayed where the potentials put them, and those tagged 2 moved as one body. The undoped stacks' and crystalline oxides' values were calculated beforehand in the DFT code, with the same PAW files. A threshold shift is the vacuum step of a blank, which is the same stack with a layer of HfO₂, less this stack's.", "check_against_measurements": "This method missed its check: for six elements, differences between mean shifts were 0.32 V off, where 0.25 was allowed and predicting no change gives 0.44. That supports a large change's direction, and not its size. The other quantities are unchecked. No measured shift was compared for Nb.", "limits": "There is no silicon channel, gate metal or fixed charge, and the layer was put at the interface by hand. The potentials have no explicit long-range electrostatics. PET-MAD's energies favour large dipoles more than r²SCAN's do, so it probably exaggerates differences between layers. The slab's free faces can set its gap. The melt's height is fixed by an assumed volume for each oxide, which the added thickness mostly repeats.", "note": "This is one small glass. Its step scatters from glass to glass by 0.6 to 1.2 V, depending on the layer, so only the mean of many is a prediction. A state's shares are as the DFT code divides it among the atoms, and another division would give other shares.", "zero_of_the_shifts": "The blank only adds HfO₂ to HfO₂, which should shift nothing, yet its vacuum step lies 0.26 ± 0.05 V from that of the stack with no layer, for an unknown cause. So the zero of these shifts is unsure by about that much, and those from the blank were mostly more negative than the measured ones. This layer's mean shift is negative from the blank and positive from the stack with no layer, so the calculation doesn't show which way it moves a threshold.", "threshold_shift_of_all_cells_V": {"mean": -0.201, "standard_error": 0.067, "cells": 128, "mean_from_the_stack_with_no_layer": 0.063}, "r2SCAN": {"vacuum_step_hafnia_less_silica_eV": -1.492, "slab_gap_eV": 3.384, "highest_filled_state_shares": {"O": 0.94, "Si": 0.0, "Hf": 0.04, "Nb": 0.0, "Ta": 0.01}, "lowest_empty_state_shares": {"O": 0.31, "Si": 0.01, "Hf": 0.01, "Nb": 0.64, "Ta": 0.03}, "threshold_shift_V": 0.466, "largest_force_left_eV_per_angstrom": 0.09, "dopants": {"Nb": {"effective_coordination_number": 4.58, "oxygen_bond_angstrom": 1.904, "share_of_its_oxygens_on_Si": 0.11, "share_of_its_oxygens_on_Hf": 0.67}, "Ta": {"effective_coordination_number": 5.44, "oxygen_bond_angstrom": 1.962, "share_of_its_oxygens_on_Si": 0.17, "share_of_its_oxygens_on_Hf": 0.56}}, "Si_O_Si_bridges": 45, "oxygens_on_one_Si": 6, "O_O_bonds": 0}, "structure_from_the_learned_potentials": {"cell_angstrom": [10.5, 10.5, 30.0], "elements": "O Si O Si O O O O O O Si O Si O O O O Si O Si O O O Si O O Si O O O O Si Si Si O O Si O Si O O O O O O O Si Si Si O Si O Si Si O Si O O O O Si O Si Si O O O O O O Si O O Hf O O O O O O O Hf O O Hf O O Hf Hf Hf Hf O O O O O Hf O O O O O Hf O Hf Hf Hf O Hf O Hf Hf O O O Hf O Hf Hf O O O O Hf O O O O O O Hf O O Hf O O Hf O O Hf Hf O O O O O Nb Ta O O O O O O Nb Nb O Ta O Ta O O O Nb O O O O O Ta O O", "tags": "1000110001011011010110111001100111110001110011100010011110000100000001001121121222111222111222112121122121211221121121122122122221122211211222111111111111111111111111111111", "positions_angstrom": [[1.141, 3.423, 10.221], [8.499, 0.38, 6.595], [6.005, 5.307, 8.187], [9.253, 5.872, 7.13], [5.512, 2.588, 11.729], [7.022, 3.902, 9.972], [2.183, 1.842, 8.375], [8.112, 10.235, 8.038], [0.698, 2.908, 6.455], [6.407, 9.054, 9.644], [9.8, 2.844, 7.302], [9.268, 4.957, 10.512], [0.982, 1.986, 9.479], [5.594, 0.103, 7.568], [3.84, 9.5, 12.176], [9.555, 0.106, 12.503], [1.512, 9.627, 8.044], [6.695, 8.111, 10.922], [10.091, 1.973, 8.639], [9.185, 6.529, 10.037], [4.432, 4.144, 10.014], [7.318, 10.379, 5.583], [6.656, 1.083, 9.851], [4.401, 3.764, 11.603], [7.558, 8.759, 12.14], [7.854, 5.862, 6.297], [1.434, 7.113, 6.28], [9.72, 7.31, 15.984], [2.997, 8.469, 9.934], [1.994, 0.681, 6.015], [9.397, 4.352, 7.668], [0.973, 6.738, 12.164], [0.419, 0.938, 12.203], [1.358, 3.639, 11.819], [2.658, 0.212, 18.815], [5.206, 7.535, 11.315], [5.011, 2.874, 6.38], [5.503, 6.865, 6.08], [4.252, 7.87, 6.087], [7.687, 6.915, 10.509], [2.293, 6.959, 16.097], [0.858, 0.838, 10.626], [9.069, 6.907, 8.393], [4.816, 9.271, 5.371], [10.464, 7.159, 10.895], [2.928, 3.291, 12.047], [6.824, 1.72, 11.332], [2.5, 8.381, 8.436], [2.096, 2.129, 6.771], [8.59, 2.023, 6.572], [3.677, 8.115, 11.345], [5.71, 4.23, 5.799], [5.738, 3.947, 9.063], [8.07, 4.102, 11.178], [0.971, 5.122, 12.321], [8.056, 10.091, 12.931], [8.263, 2.52, 11.496], [1.685, 7.072, 7.9], [0.053, 6.23, 6.162], [9.991, 10.393, 6.289], [1.025, 9.971, 6.514], [4.807, 4.994, 12.594], [6.66, 10.376, 8.75], [6.28, 5.552, 6.586], [3.852, 8.416, 7.554], [5.303, 1.534, 5.498], [3.381, 3.003, 6.346], [5.571, 2.79, 7.924], [1.128, 8.597, 5.686], [0.417, 2.536, 12.576], [5.718, 0.02, 5.945], [2.946, 6.941, 5.595], [8.129, 6.809, 18.506], [1.16, 0.505, 16.662], [6.335, 9.067, 22.809], [3.402, 3.169, 20.199], [8.047, 5.016, 21.004], [6.333, 3.821, 22.81], [2.682, 8.795, 14.693], [8.086, 3.494, 24.621], [8.085, 8.746, 24.622], [4.583, 4.935, 23.104], [5.005, 9.354, 14.744], [8.098, 8.974, 17.185], [9.811, 1.052, 20.499], [9.834, 9.069, 22.805], [1.092, 1.052, 24.568], [8.084, 10.184, 23.095], [6.575, 6.295, 20.426], [2.599, 1.423, 20.498], [7.97, 8.926, 19.279], [9.837, 1.094, 22.614], [4.586, 1.052, 24.568], [2.831, 3.822, 22.811], [4.588, 5.434, 20.861], [10.013, 4.574, 19.015], [4.586, 10.182, 23.096], [4.557, 0.218, 20.84], [1.082, 3.492, 24.629], [8.019, 10.263, 20.985], [5.682, 1.078, 16.336], [6.334, 6.345, 22.619], [2.834, 7.598, 24.2], [6.176, 7.827, 16.335], [2.834, 2.346, 24.196], [9.747, 6.029, 20.457], [9.835, 2.348, 24.196], [1.184, 9.073, 17.289], [1.259, 9.097, 19.322], [1.08, 8.746, 24.623], [1.084, 4.933, 23.103], [6.66, 9.857, 16.004], [6.011, 5.308, 18.772], [2.837, 1.099, 22.608], [6.426, 10.385, 18.866], [2.65, 6.216, 20.351], [4.58, 3.492, 24.624], [2.922, 4.999, 16.425], [4.551, 9.421, 19.227], [9.837, 3.818, 22.81], [8.077, 1.056, 24.566], [3.091, 8.191, 19.998], [1.09, 6.305, 24.572], [1.083, 10.185, 23.095], [5.96, 8.103, 19.771], [2.839, 6.348, 22.616], [2.833, 9.073, 22.814], [9.834, 6.344, 22.619], [8.086, 6.304, 24.574], [1.085, 5.177, 21.057], [6.588, 1.219, 20.436], [6.332, 1.095, 22.61], [4.586, 8.742, 24.622], [6.335, 7.596, 24.2], [0.731, 7.236, 19.673], [1.16, 10.273, 21.019], [9.835, 7.601, 24.198], [0.958, 4.616, 16.521], [0.843, 2.17, 20.057], [6.332, 2.347, 24.194], [8.086, 4.934, 23.101], [4.584, 6.302, 24.578], [10.399, 2.013, 17.098], [8.377, 7.578, 20.748], [4.186, 3.475, 17.24], [2.841, 0.903, 15.692], [9.983, 3.926, 17.345], [4.178, 7.88, 15.756], [3.088, 5.438, 18.521], [3.128, 3.598, 15.017], [8.288, 2.181, 20.108], [2.557, 7.132, 11.987], [0.539, 7.448, 13.573], [5.958, 3.478, 14.886], [4.667, 4.036, 19.037], [6.181, 5.023, 13.951], [4.061, 8.741, 17.38], [7.977, 6.913, 16.623], [9.848, 9.956, 19.171], [0.805, 8.144, 15.374], [7.92, 9.905, 14.523], [8.552, 4.91, 16.675], [5.778, 2.609, 19.31], [4.44, 2.297, 15.497], [7.257, 6.206, 14.863], [1.68, 0.356, 13.056], [0.317, 9.972, 15.198], [4.452, 1.404, 13.803], [4.531, 6.009, 15.344], [3.354, 10.385, 13.761], [7.49, 4.742, 12.56], [6.911, 0.636, 12.498]]}, "structure_after_r2SCAN": {"cell_angstrom": [10.5, 10.5, 30.0], "elements": "O Si O Si O O O O O O Si O Si O O O O Si O Si O O O Si O O Si O O O O Si Si Si O O Si O Si O O O O O O O Si Si Si O Si O Si Si O Si O O O O Si O Si Si O O O O O O Si O O Hf O O O O O O O Hf O O Hf O O Hf Hf Hf Hf O O O O O Hf O O O O O Hf O Hf Hf Hf O Hf O Hf Hf O O O Hf O Hf Hf O O O O Hf O O O O O O Hf O O Hf O O Hf O O Hf Hf O O O O O Nb Ta O O O O O O Nb Nb O Ta O Ta O O O Nb O O O O O Ta O O", "tags": "1000110001011011010110111001100111110001110011100010011110000100000001001121121222111222111222112121122121211221121121122122122221122211211222111111111111111111111111111111", "positions_angstrom": [[1.139, 3.324, 10.258], [8.499, 0.38, 6.595], [6.005, 5.307, 8.187], [9.253, 5.872, 7.13], [5.561, 2.53, 11.766], [7.03, 3.862, 9.946], [2.183, 1.842, 8.375], [8.112, 10.235, 8.038], [0.698, 2.908, 6.455], [6.424, 8.997, 9.57], [9.8, 2.844, 7.302], [9.288, 4.885, 10.456], [0.976, 1.917, 9.477], [5.594, 0.103, 7.568], [3.876, 9.24, 12.212], [9.581, -0.045, 12.507], [1.512, 9.627, 8.044], [6.693, 8.04, 10.84], [10.091, 1.973, 8.639], [9.214, 6.464, 10.015], [4.44, 4.091, 10.025], [7.318, 10.379, 5.583], [6.617, 1.019, 9.895], [4.42, 3.67, 11.599], [7.48, 8.735, 12.076], [7.854, 5.862, 6.297], [1.434, 7.113, 6.28], [9.781, 6.91, 15.863], [2.983, 8.451, 9.936], [1.994, 0.681, 6.015], [9.397, 4.352, 7.668], [1.016, 6.56, 12.09], [0.451, 0.77, 12.188], [1.385, 3.481, 11.85], [2.412, -0.248, 18.7], [5.224, 7.382, 11.158], [5.011, 2.874, 6.38], [5.503, 6.865, 6.08], [4.252, 7.87, 6.087], [7.732, 6.858, 10.511], [2.334, 6.545, 15.974], [0.843, 0.738, 10.593], [9.069, 6.907, 8.393], [4.816, 9.271, 5.371], [10.528, 7.039, 10.838], [2.964, 3.161, 12.04], [6.868, 1.651, 11.362], [2.5, 8.381, 8.436], [2.096, 2.129, 6.771], [8.59, 2.023, 6.572], [3.697, 7.938, 11.279], [5.71, 4.23, 5.799], [5.738, 3.947, 9.063], [8.112, 4.011, 11.121], [0.962, 4.955, 12.329], [8.067, 9.978, 12.939], [8.326, 2.426, 11.39], [1.685, 7.072, 7.9], [0.053, 6.23, 6.162], [9.991, 10.393, 6.289], [1.025, 9.971, 6.514], [4.824, 4.9, 12.593], [6.66, 10.376, 8.75], [6.28, 5.552, 6.586], [3.852, 8.416, 7.554], [5.303, 1.534, 5.498], [3.381, 3.003, 6.346], [5.571, 2.79, 7.924], [1.128, 8.597, 5.686], [0.486, 2.354, 12.62], [5.718, 0.02, 5.945], [2.946, 6.941, 5.595], [8.024, 6.303, 18.324], [1.308, 0.094, 16.763], [6.203, 8.4, 22.751], [3.22, 2.594, 20.102], [7.946, 4.376, 20.947], [6.201, 3.153, 22.752], [2.752, 8.43, 14.641], [7.954, 2.827, 24.563], [7.953, 8.078, 24.564], [4.451, 4.267, 23.046], [5.044, 9.043, 14.768], [8.15, 8.533, 17.096], [9.674, 0.426, 20.466], [9.702, 8.401, 22.747], [0.96, 0.385, 24.511], [7.952, 9.516, 23.038], [6.473, 5.669, 20.411], [2.448, 0.846, 20.458], [7.876, 8.309, 19.177], [9.705, 0.426, 22.556], [4.454, 0.385, 24.51], [2.699, 3.154, 22.753], [4.46, 4.798, 20.811], [9.885, 4.034, 18.837], [4.453, 9.515, 23.038], [4.416, -0.422, 20.762], [0.95, 2.825, 24.571], [7.874, 9.598, 20.924], [5.775, 0.78, 16.295], [6.202, 5.677, 22.561], [2.702, 6.931, 24.142], [6.154, 7.482, 16.348], [2.702, 1.678, 24.138], [9.656, 5.366, 20.388], [9.702, 1.68, 24.139], [1.15, 8.553, 17.252], [1.121, 8.478, 19.253], [0.948, 8.078, 24.565], [0.952, 4.265, 23.045], [6.672, 9.521, 16.004], [5.995, 4.612, 18.798], [2.705, 0.431, 22.55], [6.33, 9.757, 18.756], [2.528, 5.61, 20.296], [4.448, 2.825, 24.566], [2.94, 4.6, 16.35], [4.476, 8.761, 19.194], [9.705, 3.15, 22.752], [7.945, 0.388, 24.508], [2.967, 7.593, 19.925], [0.958, 5.637, 24.514], [0.951, 9.517, 23.037], [5.852, 7.459, 19.708], [2.707, 5.681, 22.558], [2.701, 8.405, 22.756], [9.702, 5.677, 22.561], [7.954, 5.637, 24.516], [0.972, 4.537, 20.988], [6.453, 0.571, 20.377], [6.2, 0.427, 22.552], [4.453, 8.074, 24.564], [6.203, 6.929, 24.143], [0.613, 6.619, 19.625], [1.047, 9.639, 20.958], [9.702, 6.933, 24.14], [0.985, 4.198, 16.444], [0.681, 1.611, 20.185], [6.2, 1.68, 24.136], [7.954, 4.267, 23.043], [4.452, 5.634, 24.52], [10.468, 1.57, 17.021], [8.266, 6.912, 20.63], [4.13, 2.994, 17.172], [2.922, 0.54, 15.679], [9.963, 3.474, 17.135], [4.219, 7.506, 15.7], [3.051, 4.924, 18.469], [3.22, 3.261, 14.912], [8.134, 1.543, 20.107], [2.604, 6.884, 11.849], [0.581, 7.268, 13.479], [6.04, 3.189, 14.841], [4.562, 3.433, 19.005], [6.201, 4.768, 13.91], [3.94, 8.326, 17.327], [8.021, 6.551, 16.467], [9.729, 9.339, 19.14], [0.863, 7.798, 15.325], [7.926, 9.672, 14.512], [8.593, 4.515, 16.412], [5.58, 1.926, 19.264], [4.565, 1.984, 15.409], [7.248, 6.046, 14.703], [1.703, 0.118, 13.001], [0.462, 9.637, 15.218], [4.512, 1.057, 13.75], [4.601, 5.625, 15.317], [3.33, 10.1, 13.788], [7.525, 4.574, 12.527], [7.007, 0.633, 12.579]]}, "run_times": ["melt and quench of 2 cells with the learned potential PET-MAD, 64 runs (172 atoms): 2,566 to 5,999 s each on 4 vCPUs (AMD EPYC, Intel Xeon).", "r²SCAN relaxation, 128 runs (172 atoms): 135 to 1,030 s each on 16 vCPUs (AMD EPYC, Intel Xeon).", "HSE06 single point, 4 runs (172 atoms): 442 to 1,088 s each on 16 vCPUs (AMD EPYC, Intel Xeon)."]}